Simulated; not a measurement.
{"formula": "Ag3GeF7", "space_group": "Cm", "property": "Pockels effect", "method": {"name": "r²SCAN perturbation theory for χ⁽²⁾, the Raman tensors, the Born charges and the vibrations at Γ, in a clamped cell at 0 K and at low optical frequency", "program": "The DFT code, with our own scripts for combining those by Veithen, Gonze and Ghosez's formula", "known_error": "In our tests on three crystals whose gaps in r²SCAN are under 1.5 eV, CdSe's r was 0.9 times the measured one, GaAs's 1.4 times, and CuCl's had the wrong sign."}, "notes": ["r is in Voigt's notation, with x along a, y along b and z normal to both. Symmetry gives the entries that aren't listed, and all change sign in the inverted crystal.", "Each largest value is over all polarisations of the light and directions of the field. The field's sense, which isn't given, is the one that makes r positive, and its parts' signs follow that.", "A field E changes the refractive index n by −n³rE/2.", "The electrons' and the ions' parts are given for the six largest entries only.", "The remaining notes are on the crystal's structure and ground state.", "r²SCAN puts Cu's and Ag's filled d levels too high, so such a compound's gap is typically 1 to 2 eV too narrow, and can close."], "caution": "The crystal's structure or ground state is in some doubt; see the notes after the results.", "values": {"largest_r_pm_per_V": 8.38, "largest_n3r_pm_per_V": 45.8, "largest_n3r_over_the_permittivity_along_the_field_pm_per_V": 5.79, "of_the_largest_r": {"light_polarised": "at θ = 23° from z and φ = 180° from x", "field": "at θ = 57° from z and φ = 180° from x", "electrons_part_pm_per_V": 5.5, "ions_part_pm_per_V": 2.88, "clamped_permittivity_along_the_field": 8.42, "vibrations_that_give_most": [{"frequency_cm-1": 72, "part_pm_per_V": 2.35, "kinetic_energy": "65% on F and 30% on Ag"}, {"frequency_cm-1": 370, "part_pm_per_V": -0.82, "kinetic_energy": "91% on F"}]}, "of_the_largest_n3r_over_the_permittivity": {"light_polarised": "along c", "field": "at θ = 40° from z and φ = 180° from x", "refractive_index": 1.761, "r_pm_per_V": 8.02, "electrons_part_pm_per_V": 6.15, "ions_part_pm_per_V": 1.86, "clamped_permittivity_along_the_field": 7.56, "vibrations_that_give_most": [{"frequency_cm-1": 72, "part_pm_per_V": 1.7, "kinetic_energy": "65% on F and 30% on Ag"}, {"frequency_cm-1": 370, "part_pm_per_V": -0.96, "kinetic_energy": "91% on F"}]}, "r_pm_per_V": {"r31": 6.44, "r33": -3.25, "r13": -2.09, "r51": -2.08, "r53": 2.01, "r23": 0.85, "r11": 0.67, "r62": -0.26, "r42": 0.15, "r21": 0.11}, "electrons_parts_pm_per_V": {"r31": 2.23, "r33": -3.86, "r13": -1.71, "r51": -1.63, "r53": 2.33, "r23": 0.92}, "ions_parts_pm_per_V": {"r31": 4.2, "r33": 0.61, "r13": -0.38, "r51": -0.45, "r53": -0.32, "r23": -0.07}, "refractive_indices_for_light_polarised": {"at θ = 66° from z and φ = 0° from x": 1.64, "along b": 1.708, "at θ = 24° from z and φ = 180° from x": 1.761}}, "structure": {"cell": {"a": 7.933, "b": 7.545, "c": 5.74, "beta": 116.8}, "sites": [["Ag", "2a", 0, 0, 0], ["Ag", "4b", 0.0199, 0.2334, 0.4023], ["Ge", "2a", 0.5078, 0, 0.9138], ["F", "2a", -0.0115, 0, 0.6073], ["F", "2a", 0.3855, 0, 0.1173], ["F", "2a", 0.6434, 0, 0.7306], ["F", "4b", 0.1632, 0.3291, 0.1262], ["F", "4b", 0.359, 0.1709, 0.7092]], "relaxed_in": "r²SCAN", "starting_structure": "a calculated one from the Alexandria database"}, "ground_state": {"method": "r²SCAN", "program": "dft", "energy_above_hull_meV_per_atom": 26, "magnetic_order": "none"}, "notes_on_the_results": {"notes": ["The electrons' response keeps r²SCAN's own gap, which is about 1.2 eV on its k-mesh, though a mesh can miss the band edges. The cell is clamped, as above its acoustic resonances, so the part that a piezoelectric strain adds is left out.", "The product n³r is largest for about the same light and field as r.", "The remaining notes are on the crystal's structure and ground state.", "The crystal's relaxation moved far from the starting structure."]}, "run_times": {"this_property": ["r²SCAN DFPT Raman tensors and χ⁽²⁾ with their ground state (11 atoms, 100 k-points, 5×5×5 k-mesh for the density and further k-points of its own for the field's response): 2.7 min on 16 vCPUs (AMD EPYC).", "r²SCAN DFPT Γ-point phonons, permittivity and Born charges with their ground state (11 atoms, 100 k-points, further k-points of its own for the field's response): 59 s on 16 vCPUs (AMD EPYC).", "Together these used 59 vCPU-minutes."]}}